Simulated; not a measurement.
{"formula": "KPbTaSe4", "space_group": "P2_1/m", "property": "relaxed structure and formation energy", "method": {"name": "r²SCAN+rVV10", "program": "dft"}, "notes": ["A learned potential took the relaxation's first steps, and DFT finished it. No distortion of lower symmetry was looked for, except any that an order of spins or orbitals brings, so the crystal may be unstable against one.", "The values with spin–orbit coupling rest on a further run, with no atom moved. All the others leave it out. In our tests on four compounds of Pb, formation energies lay 0.12 eV per atom below measured enthalpies on average without the coupling, and 0.03 below with it.", "The hull is built from a list of measured and predicted phases of these elements, in the same method. Most of those were relaxed by a learned potential and then loosely by DFT, which in a few left the potential's cell as it was.", "In our tests the cohesive energies of 22 transition metals missed by 0.4 eV per atom on average, and a compound carries its elements' errors in proportion.", "Without spin–orbit coupling, which lowers free atoms of Tl, Pb, Bi and Po, the cohesive energy is too high.", "A label such as Se1 counts that element's sites, in the structure's order.", "The formation energy is relative to bcc K, fcc Pb, bcc Ta and trigonal Se.", "Our list of phases has no other structure of this formula, so none was compared.", "The gap in r²SCAN+rVV10 is typically 20 to 30% too narrow, by our tests.", "With spin–orbit coupling a gap in r²SCAN+rVV10 is usually too narrow, so it needn't be nearer the real one than the gap without."], "values": {"formation_energy_eV_per_atom": -0.951, "energy_above_hull_meV_per_atom": 25, "cohesive_energy_eV_per_atom": 4.26, "band_gap_eV": 2.28, "gap_is_direct": false, "least_direct_gap_eV": 2.3, "density_g_per_cm3": 5.72, "volume_Å3_per_atom": 30.84, "magnetic_order": "none", "formation_energy_with_spin_orbit_eV_per_atom": -0.916, "band_gap_with_spin_orbit_eV": 2.12, "least_direct_gap_with_spin_orbit_eV": 2.12, "dimensions_of_bonding": 3, "is_polar": false, "nearest_neighbours_Å": {"Ta–Se": 2.39, "Pb–Se": 3.04, "K–Se": 3.29}, "neighbours": {"K": "8 Se at 3.29 to 3.76 Å", "Pb": "6 Se (2 at 3.04, 2 at 3.20 and 2 at 3.22 Å) [distorted PbSe₆ trigonal prism; 2 more Se at 3.78 Å]", "Ta": "4 Se (3 at 2.39 and 1 at 2.40 Å) [TaSe₄ tetrahedron, angles 102 to 112°]", "Se1": "1 Ta at 2.39 Å, 1 Pb at 3.04 Å and 1 K at 3.29 Å", "Se2": "1 Ta at 2.40 Å, 1 Pb at 3.04 Å and 3 K (1 at 3.30 and 2 at 3.76 Å)", "Se3": "1 Ta at 2.39 Å, 2 Pb at 3.20 and 3.22 Å and 2 K at 3.43 and 3.48 Å"}, "shortest_distances_of_other_pairs_Å": {"Pb–Ta": 3.69, "K–Ta": 3.97}, "lowest_mixture_of_other_formulas": [{"formula": "KTaSe3", "space_group": "Pnma", "share_of_atoms": 0.714, "formation_energy_eV_per_atom": -1.098, "structure_is_from": "our own calculations"}, {"formula": "PbSe", "space_group": "Fm-3m", "share_of_atoms": 0.286, "formation_energy_eV_per_atom": -0.669, "structure_is_from": "the Materials Project"}], "energy_above_that_mixture_meV_per_atom": 25}, "structure": {"cell": {"a": 7.121, "b": 7.212, "c": 8.796, "beta": 107.12}, "sites": [["K", "2e", 0.2378, 0.25, 0.4335], ["Pb", "2e", 0.2529, 0.25, 0.9388], ["Ta", "2e", 0.7108, 0.25, 0.8094], ["Se", "2e", 0.9117, 0.25, 0.0802], ["Se", "2e", 0.9126, 0.25, 0.6344], ["Se", "4f", 0.491, 0.5086, 0.764]], "relaxed_in": "r²SCAN+rVV10", "before_relaxation": {"source": "a calculated one from the Alexandria database", "space_group": "P2_1/m", "cell": {"a": 7.226, "b": 7.381, "c": 9.046, "beta": 106.68}, "sites": [["K", "2e", 0.2426, 0.25, 0.435], ["Pb", "2e", 0.2557, 0.25, 0.9393], ["Ta", "2e", 0.7166, 0.25, 0.8148], ["Se", "2e", 0.9171, 0.25, 0.0778], ["Se", "2e", 0.9181, 0.25, 0.643], ["Se", "4f", 0.4984, 0.5057, 0.7718]]}}, "notes_on_the_results": {"notes": ["Through its 6 Se, Pb shares edges with 2 Pb and 2 Ta, and corners with 2 Ta. Through its 4 Se, Ta shares edges with 2 Pb, and corners with 2 Pb. That count leaves out K.", "No moments survive from a start with parallel spins.", "The band gap is indirect, from a point near k = (0.52, 0, −0.29) to a point near k = (0.51, 0.11, −0.45). At their nearest, the two edges' k-points lie 0.15 Å⁻¹ apart. The least direct gap lies at a point near k = (0.51, 0, −0.41). Here k is in the reciprocal axes of the conventional cell."], "on_the_method": {"known_error": "On compounds with a large volume per atom in our tests, it missed measured formation enthalpies by 0.06 eV per atom and volumes by 1.7% on average. Its competing phases and elements may have used any of our builds. Put on one zero, their energies agreed within 0.13 meV per atom in nine of ten, but about one magnetic run in fifty ended in another state."}}, "run_times": {"relaxation_and_ground_state": ["The learned potential PET-MAD, first guess at the structure, which DFT may not use (14 atoms): 15 s on 4 vCPUs (AMD EPYC).", "r²SCAN+rVV10 single point, 2 runs (14 atoms): 10 s (18 k-points) and 31 s (24 k-points, spin-polarised) on 4 vCPUs (Intel Xeon).", "r²SCAN+rVV10 single point (14 atoms, 96 k-points): 11 s on 16 vCPUs (Intel Xeon).", "r²SCAN+rVV10 relaxation (14 atoms, 24 k-points, 9 steps): 12 s on 16 vCPUs (AMD EPYC).", "r²SCAN+rVV10 single point with band energies, 3 runs (14 atoms, 24 k-points): from 9 s (bands at 64 k-points) to 16 s (bands at 74 k-points) on 16 vCPUs, summing to 39 s.", "r²SCAN+rVV10+SOC single point with band energies, 2 runs (14 atoms, 18 k-points): 21 s (with a search for the band edges over many further k-points) and 25 s (bands at 16 k-points) on 16 vCPUs (Intel Xeon).", "Together these used 33 vCPU-minutes."]}}